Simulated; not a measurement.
{"formula": "Co3RhAl4", "space_group": "P4/mmm", "property": "optical response and colour of a metal", "method": {"name": "r²SCAN", "program": "dft", "known_error": "In our tests on 21 metals, its reflectance near 633 nm missed the measured one by 4 percentage points in the median, but by 19 to 28 in copper, TiN and AuAl₂, and in an earlier test by 38 in VN."}, "notes": ["The spectrum is that of independent particles, without local fields or spin–orbit coupling. The free electrons' damping isn't calculated, but taken as 0.1 eV. The transitions between bands are smeared by 0.1 eV, and their lifetimes, which would smooth peaks and dips, are left out.", "A reflectance is a flat surface's at normal incidence, and the colour is that of its mirror reflection in daylight. They and ε are means over polarisations. The film is free-standing and has that mean ε, and the sunlight is AM1.5G. The sphere is far smaller than the wavelength, and a value for a range is a mean over photon energy.", "These are the figures of the magnetic order that is given, and can change much with that order. The plasma energy and colour can be far off if the moments are false.", "The lowest plasmon is taken as the first energy at which ε₁ rises through zero with an ε₂ under 2, or under 5 if that zero is sharp. The strongest peak of energy loss can lie far higher. Over 8 eV ε₁ often grazes zero, so the plasmon can be many eV wide, and another zero could have counted. Its energy hasn't been tested against measurement.", "The remaining notes are on the crystal's structure and ground state.", "r²SCAN puts the magnetic metals Cr, Fe and Co too low in energy beside many of their compounds, so one that has been made can seem unstable, most of all where that element is among its competing phases.", "r²SCAN can give a metal moments that are too large, or that the real one lacks, and can choose the wrong order."], "values": {"unscreened_plasma_energy_of_free_electrons_eV": 4.11, "least_unscreened_plasma_energy_over_polarisations_eV": 3.09, "polarisation_of_plasmon_and_onset": "across c", "lowest_plasmon_eV": 20.62, "interband_onset_eV": null, "reflectance_percent": {"450 nm": 42, "550 nm": 47, "633 nm": 49, "650 nm": 49}, "permittivity_at_633_nm": {"ε1": 1.1, "ε2": 16}, "interband_ε2": {"0.5 eV": 47, "0.75 eV": 29, "1 eV": 22, "1.25 eV": 20, "1.5 eV": 18, "2 eV": 15, "3 eV": 9.9, "5 eV": 8.2}, "colour_CIELAB": {"L*": 74, "a*": -1, "b*": 5, "C*": 6}, "sunlight_absorbed_by_an_opaque_piece_percent": 47, "daylight_through_a_10_nm_film_percent": 31, "width_of_hyperbolic_range_eV": 0.0, "absorption_of_a_small_sphere_in_water_um2_per_um3": {"400 to 700 nm": 19, "700 to 1350 nm": 7.1}, "mean_interband_ε2_from_800_to_2500_nm": 25}, "structure": {"cell": {"a": 2.887, "c": 11.376}, "sites": [["Co", "1a", 0, 0, 0], ["Co", "2g", 0, 0, 0.2441], ["Rh", "1b", 0, 0, 0.5], ["Al", "2h", 0.5, 0.5, 0.1219], ["Al", "2h", 0.5, 0.5, 0.3645]], "relaxed_in": "r²SCAN", "starting_structure": "a calculated one from the Alexandria database"}, "ground_state": {"method": "r²SCAN", "program": "dft", "energy_above_hull_meV_per_atom": 7, "magnetic_order": "ferrimagnetic", "kind_of_order_is_decided_in_this_method": false}, "notes_on_the_results": {"notes": ["The free electrons' plasma energy is 4.11 eV (4.5 across c and 3.1 along c). The plasmon is given for light polarised across c, where the crystal conducts best. That polarisation's ε₁ first rises through zero at 1.96 eV, but with an ε₂ of 14 that is too damped to count as a plasmon. The lowest zero that is sharp, or has little loss, is the plasmon at 20.62 eV.", "Up to 8 eV, the mean ε₂ of the transitions between bands has a local peak of 9.6 at 6.5 eV. For light polarised across c, the ε₂ of the transitions between bands is already over 1 at 0.3 eV, the lowest energy that is looked at, so no onset is given. A clear window, in which it stays under 1 just above the plasmon, is looked for only where the plasmon lies under 5 eV.", "The absorption of a small sphere of it in water has no strong, clear peak between 0.5 and 5 eV. The sphere's plasmon needs ε₁ near −3.5 and a small ε₂.", "From 0.86 eV to 1.96 eV, ε₁ is negative for one polarisation and positive for another, and that is the widest of several such stretches. But to count as hyperbolic it has to be larger in size than ε₂ in both, and no such range is 0.05 eV wide. Within that stretch it comes nearest at 1.20 eV, where ε is −6.0 + 20i across c and 4.4 + 24i along c."]}, "run_times": {"this_property": ["r²SCAN single point with independent-particle optics (8 atoms, 1,152 k-points, 94 bands, k·p interpolation between the k-points, spin-polarised): 2.9 min on 4 vCPUs (AMD EPYC)."]}}